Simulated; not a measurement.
{"what": "The passage of one Mo atom through monolayer 1H-WSe₂ with a vacancy of one W and all its six Se neighbours.", "series": ["Metals through monolayer 1H-WSe₂ with a vacancy of one W and all its six Se neighbours (the metal changes)", "Mo through openings in monolayer 1H-WSe₂ (the opening changes)"], "method": "Plane-wave PAW DFT in our DFT code, with a smooth cutoff about 450 eV, Gaussian smearing of 0.01 eV, a dipole correction and a search for lower electronic states at each minimum and top. Structures, and every value that names no other method, are from r²SCAN+rVV10 on Γ alone, at its own lattice constant. The values of HSE06+rVV10, rev-vdW-DF2, RPBE are single points at those structures, and not their own minima or saddles. HSE06's rVV10 has our DFT code's own fitted damping. RPBE has no dispersion. Each value under energies includes the change that r²SCAN+rVV10 gave on a Γ-centred 3×3 k-mesh. The periodic cell is neutral, with one guest, and the sheet free-standing, with no substrate, metal film or field. Energies are static, with no zero-point or thermal terms, and with collinear spin and no spin–orbit coupling.", "search": "The learned potential PET-MAD-S 1.6 proposed the structures: it dropped the atom on up to ten spots of each face (or of one, where they're alike) and put it at 16 random places in the sheet, all within 3.9 Å of the defect's middle. The minima and tops given here were then relaxed in r²SCAN+rVV10, with every atom free and the cell fixed, the tops by a climbing elastic band. The atom was also dropped into the widest channel, and straight over the potential's best landing, in r²SCAN+rVV10 itself. The path is the lowest over all those hops, which may be joined through copies by symmetry. Hops that looked far lower than the highest weren't climbed. No path was tried on which the atom stays behind in place of one of the sheet's, so a lower route may exist.", "lab_check": "The barriers are unchecked, as we found no measured one for a metal's passage through a known opening. Against related measurements, mostly on supported sheets or bulk crystals, r²SCAN+rVV10 missed two of our marks. Taking a top under the free atom's energy plus 0.3 eV as passable, it gave 4 of 5 reported outcomes (3 of them inferred with DFT's help), but not the only one that was blocked, Au at bilayer silica. For K on graphene it gave a binding 46% (0.46 eV) stronger, and a height just over 7% lower, than those on graphite, against marks of 25% and 7%. It met our marks on 6 bond lengths in graphene's holes (1.2% off on average; 4 are EXAFS fits of N-doped carbon powders) and on adatoms' sites and magnetism (5 of 6 right, but not Co's site).", "known_errors": "The search can miss a lower path or minimum. A second one, with other random starts and twice the effort, moved 5 of 58 random cases' barriers by over 0.1 eV: one down by 0.4 eV (53%), and four up by 8 to 14%. Another learned potential led DFT to a barrier over 0.1 eV lower in 2 of 27 (by 4 to 5%), and to such a deeper minimum in 1 of 28 (by 7% of its binding). Cells about twice as large moved 10 barriers by 0.05 eV on average (1.5% of their mean, but 45% of the smallest), and their binding energies by up to 7%, though the cases that depend most on the k-mesh weren't among them. In 4 cases VASP, on the same structures, differed by up to 0.02 eV in the barrier (at most 8%) and up to 0.13 eV in the binding energy (29% of that one).", "definitions": "A minimum counts if the guest has pulled none of the sheet's atoms from its place and lies within 4.7 Å of the defect's axis, or else only where no other was found. A landing is the lowest such one that an atom dropped from that side relaxed into, which can lie within the sheet, or at which the proposed paths stopped at over 2.2 Å from the middle on that side, if the way from there has the same top. A barrier is the path's top over that landing, so it leaves out the energy to get away again afterwards. The binding energy is the free atom's and the empty sheet's, less that of the deepest minimum that counts, which needn't lie on the path. A height is over the sheet's middle plane, as that lies about the atom. The solid metal is bcc Mo.", "empty_sheet": {"cell": "W26Se48", "unstrained_lattice_constant_A": 3.299, "faces_are_alike": true, "widest_straight_channel_radius_to_the_nuclei_A": 3.27, "cell_moment_muB": {"r²SCAN+rVV10": 0.0, "HSE06+rVV10": 0.0, "rev-vdW-DF2": 0.0, "RPBE": 0.0}, "highest_filled_and_lowest_empty_level_from_the_upper_vacuum_eV": {"r²SCAN+rVV10": [-5.24, -4.92], "HSE06+rVV10": [-5.53, -4.79]}, "about": "This is the lowest form that was found from starts near the plain cut. One whose atoms have hopped to other sites could be lower.", "largest_move_as_the_opening_relaxed_A": 0.46}, "free_atom_moment_muB": {"r²SCAN+rVV10": 6.0, "HSE06+rVV10": 6.0, "rev-vdW-DF2": 6.0, "RPBE": 6.0}, "outcome": "In r²SCAN+rVV10 the opening holds the atom 5.6 eV more tightly than the perfect sheet does, so getting away costs more than passing.", "energies": {"barrier_from_above_eV": {"r²SCAN+rVV10": 0.45, "HSE06+rVV10": 0.13, "rev-vdW-DF2": 0.63, "RPBE": 0.66}, "binding_energy_eV": {"r²SCAN+rVV10": 6.34, "HSE06+rVV10": 5.81, "rev-vdW-DF2": 7.23, "RPBE": 6.43}, "top_over_the_free_atom_eV": {"r²SCAN+rVV10": -5.89, "HSE06+rVV10": -5.67, "rev-vdW-DF2": -6.6, "RPBE": -5.77}, "deepest_minimum_over_the_solid_metal_eV": {"r²SCAN+rVV10": -0.35}, "top_over_the_solid_metal_eV": {"r²SCAN+rVV10": 0.1}, "deepest_minimum_over_an_adatom_on_the_perfect_sheet_eV": {"r²SCAN+rVV10": -5.61, "HSE06+rVV10": -5.05, "rev-vdW-DF2": -6.4, "RPBE": -6.18}, "top_over_an_adatom_on_the_perfect_sheet_eV": {"r²SCAN+rVV10": -5.16, "HSE06+rVV10": -4.92, "rev-vdW-DF2": -5.77, "RPBE": -5.52}}, "agreement": {"barrier_from_above": "The 4 functionals span 0.53 eV (118% of r²SCAN+rVV10's value), and agree on the sign.", "binding_energy": "The 4 functionals span 1.42 eV (22% of r²SCAN+rVV10's value), and agree on the sign.", "top_over_the_free_atom": "The 4 functionals span 0.93 eV (16% of r²SCAN+rVV10's value), and agree on the sign."}, "landing_from_above": {"height_A": 0.46, "nearest_neighbours_A": {"Se": [2.55, 2.55], "W": [2.87, 2.87, 2.96, 2.96, 3.12, 3.12]}, "guest_hirshfeld_moment_muB": 0.0, "guest_bader_charge_e": 0.63, "sheet_bonds_opened": ["Se–W from 2.66 to 4.09 Å", "Se–W from 2.68 to 4.09 Å"], "largest_move_of_a_sheet_atom_A": 1.29, "cell_moment_muB": {"r²SCAN+rVV10": 0.0, "HSE06+rVV10": 0.0, "rev-vdW-DF2": 0.0, "RPBE": 0.0}, "highest_filled_and_lowest_empty_level_from_the_upper_vacuum_eV": {"r²SCAN+rVV10": [-5.22, -4.74], "HSE06+rVV10": [-5.45, -4.77]}}, "top_of_the_path": {"height_A": -0.33, "nearest_neighbours_A": {"W": [2.96, 2.96, 3.02, 3.02, 3.05, 3.05]}, "guest_hirshfeld_moment_muB": 2.31, "guest_bader_charge_e": 0.5, "sheet_bonds_opened": ["Se–W from 2.66 to 3.27 Å"], "largest_move_of_a_sheet_atom_A": 0.61, "cell_moment_muB": {"r²SCAN+rVV10": 0.0, "HSE06+rVV10": 0.0, "rev-vdW-DF2": 0.0, "RPBE": 0.0}, "highest_filled_and_lowest_empty_level_from_the_upper_vacuum_eV": {"r²SCAN+rVV10": [-5.32, -4.89], "HSE06+rVV10": [-5.56, -4.87]}, "energy_of_bending_the_sheet_alone_eV": 1.77}, "path": {"about": "From above to below, in r²SCAN+rVV10, without the finer mesh. Energies count from the landing from above, and the images' include the smearing's entropy.", "steps": [{"minimum_eV": 0.0, "height_A": 0.46, "nearest_neighbours_A": {"Se": [2.55, 2.55], "W": [2.87, 2.87, 2.96, 2.96, 3.12, 3.12]}}, {"hop": "climbed", "top_eV": 0.48, "images_height_A": [0.46, 0.38, -0.33, -0.42, -0.46], "images_eV": [0.0, 0.36, 0.48, 0.31, 0.0], "images_cell_moment_muB": [0.0, 0.0, 0.0, 0.0, 0.0]}, {"minimum_eV": 0.0, "height_A": -0.46, "nearest_neighbours_A": {"Se": [2.55, 2.55], "W": [2.87, 2.87, 2.96, 2.96, 3.12, 3.12]}}], "crosses_this_far_from_the_axis_A": 0.1, "higher_paths_tops_eV": [0.56]}, "structures": {"about": "Cartesian positions in Å, from r²SCAN+rVV10, of the guest and of 24 of the sheet's atoms about its way.", "cell": [[14.846, 8.572, 0.0], [-14.846, 8.572, 0.0], [0.0, 0.0, 17.0]], "empty": ["W 3.24 -0.38 0.00", "Se 4.90 -1.01 1.70", "Se 4.90 -1.01 -1.70", "Se -2.94 1.70 1.58", "Se -2.94 1.70 -1.58", "W -1.34 2.98 0.00", "Se -1.60 4.74 1.70", "Se -1.60 4.74 -1.70", "W 1.35 2.98 0.00", "Se 2.91 1.67 1.58", "Se 2.91 1.67 -1.58", "Se 1.60 4.74 1.71", "Se 1.60 4.74 -1.71", "W -1.91 -2.66 0.00", "Se 0.01 -3.35 1.58", "Se 0.01 -3.35 -1.58", "W 1.95 -2.62 0.00", "Se 3.32 -3.74 1.70", "Se 3.32 -3.74 -1.70", "Se -3.31 -3.75 1.71", "Se -3.31 -3.75 -1.71", "Se -4.90 -0.99 1.70", "Se -4.90 -0.99 -1.70", "W -3.25 -0.33 0.00"], "landing_from_above": ["Mo 0.00 0.10 0.54", "W 2.90 -0.21 0.04", "Se 4.75 -0.84 1.63", "Se 4.75 -0.88 -1.65", "Se -1.87 1.08 1.97", "Se -3.01 1.73 -1.57", "W -1.30 2.60 0.01", "Se -1.63 4.52 1.64", "Se -1.59 4.58 -1.64", "W 1.30 2.60 0.01", "Se 1.87 1.08 1.97", "Se 3.01 1.73 -1.57", "Se 1.63 4.52 1.64", "Se 1.59 4.58 -1.64", "W -1.65 -2.49 -0.05", "Se 0.00 -3.34 1.66", "Se 0.00 -3.47 -1.69", "W 1.65 -2.49 -0.05", "Se 3.17 -3.65 1.61", "Se 3.20 -3.67 -1.68", "Se -3.17 -3.65 1.61", "Se -3.20 -3.67 -1.68", "Se -4.75 -0.84 1.63", "Se -4.75 -0.88 -1.65", "W -2.90 -0.21 0.04"], "top_of_the_path": ["Mo -0.05 0.03 -0.33", "W 2.95 -0.15 -0.03", "Se 4.76 -0.91 1.62", "Se 4.76 -0.91 -1.66", "Se -2.98 1.72 1.67", "Se -2.44 1.41 -1.77", "W -1.30 2.69 0.05", "Se -1.60 4.64 1.68", "Se -1.61 4.58 -1.61", "W 1.37 2.70 0.01", "Se 3.00 1.74 1.66", "Se 2.98 1.75 -1.68", "Se 1.60 4.63 1.66", "Se 1.59 4.63 -1.63", "W -1.66 -2.54 0.01", "Se 0.00 -3.47 1.66", "Se -0.02 -3.45 -1.68", "W 1.60 -2.49 -0.03", "Se 3.17 -3.66 1.62", "Se 3.17 -3.67 -1.66", "Se -3.21 -3.70 1.66", "Se -3.21 -3.69 -1.63", "Se -4.82 -0.93 1.68", "Se -4.77 -0.90 -1.61", "W -2.98 -0.21 0.05"]}, "run_times": ["relaxation with r²SCAN+rVV10 in our DFT code (3 atoms): 8 s on 8 vCPUs (AMD EPYC).", "starting structures, relaxed by the learned potential PET-MAD-S 1.6 (74 atoms): 56 s on 4 vCPUs (AMD EPYC).", "r²SCAN+rVV10 relaxations in our DFT code, with searches for lower electronic states, 24 runs (74 to 75 atoms): 590 to 2,081 s each on 16 vCPUs (AMD EPYC, Intel Xeon).", "a search for resting places and paths, by the learned potential PET-MAD-S 1.6 (75 atoms): 212 s on 8 vCPUs (AMD EPYC).", "r²SCAN+rVV10 climbing elastic band in our DFT code, with a search for lower electronic states at its top, 3 runs (75 atoms): 594 to 2,465 s each on 16 vCPUs (AMD EPYC, Intel Xeon).", "single points in our DFT code, with searches for lower electronic states, by r²SCAN+rVV10, rev-vdW-DF2, RPBE, 4 runs (1 to 75 atoms): 29 to 1,151 s each on 16 vCPUs (AMD EPYC, Intel Xeon).", "HSE06+rVV10 single point in our DFT code, started from r²SCAN+rVV10's, with searches for lower electronic states, 4 runs (1 to 75 atoms): 16 to 120 s each on one H200.", "single points in our DFT code, with searches for lower electronic states, by r²SCAN+rVV10 (74 atoms): 754 s on 16 vCPUs (AMD EPYC).", "r²SCAN+rVV10 relaxation of the solid metal in our DFT code (1 atoms): 9 s on 8 vCPUs (AMD EPYC)."]}